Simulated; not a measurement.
{"formula": "YMgGa3", "space_group": "Cmcm", "property": "plasma frequency and Fermi velocity", "method": {"name": "r²SCAN", "program": "The DFT code and BoltzTraP2 26.3.1", "known_error": "In our tests on 28 metals, its plasma frequencies missed the measured ones by 13% in the median and were mostly too high, most of all in the magnets Fe and FeSn, at 1.7 and 2.6 times the measured."}, "notes": ["BoltzTraP2 interpolated the bands from 1224 irreducible k-points. The sums over the Fermi surface are at 300 K, without spin–orbit coupling. The plasma frequency is Drude's, unscreened. All electrons are taken to have one mean free path λ, which isn't calculated. Correlations that make electrons heavier are left out."], "values": {"plasma_frequency_eV": 4.35, "rms_fermi_velocity_1e5_m_per_s": 6.35, "resistivity_times_mean_free_path_1e-16_ohm_m2": 17.8, "lowest_plasma_frequency_eV": 3.17, "highest_plasma_frequency_eV": 4.84, "resistivity_times_mean_free_path_along_best_axis_1e-16_ohm_m2": 14.9, "resistivity_times_mean_free_path_along_worst_axis_1e-16_ohm_m2": 28.9}, "structure": {"cell": {"a": 4.124, "b": 24.029, "c": 4.144}, "sites": [["Y", "4c", 0, 0.0761, 0.25], ["Mg", "4c", 0, 0.7942, 0.25], ["Ga", "4c", 0, 0.3744, 0.25], ["Ga", "4c", 0, 0.475, 0.25], ["Ga", "4c", 0, 0.6815, 0.25]], "relaxed_in": "r²SCAN", "starting_structure": "a calculated one from the Alexandria database"}, "ground_state": {"method": "r²SCAN", "program": "dft", "energy_above_hull_meV_per_atom": 6, "magnetic_order": "none"}, "notes_on_the_results": {"notes": ["The plasma frequency is 4.84 eV along a, 4.83 along c and 3.17 along b, with a root mean square of 4.35. On their own k-mesh, these sums have 0.37 states per eV and atom at the Fermi level.", "The resistivity times λ is 14.9 × 10⁻¹⁶ Ω m² along a, 15.0 along c and 28.9 along b, with a harmonic mean of 17.8."]}, "run_times": {"this_property": ["r²SCAN single point with band energies, 5 runs (10 atoms, 240 k-points): from 9 s (bands at 96 k-points) to 28 s (bands at 1,224 k-points) on 16 vCPUs (AMD EPYC), summing to 95 s.", "BoltzTraP2, band interpolation and Boltzmann transport, 3 runs (10 atoms, 5 bands): from 7 s (96 irreducible k-points) to 16 s (1,224 irreducible k-points) on 4 vCPUs (AMD EPYC), summing to 30 s.", "Together these used 27 vCPU-minutes."]}}